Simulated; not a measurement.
{"material": "amorphous SiO₂/largely crystalline HfO₂ with an oxide layer of 75% Dy and 25% Al", "family": "dipole layers between amorphous silica and largely crystalline hafnia", "design": {"dopant": "Dy", "codopant": "Al", "share": 25}, "added_cations_1e14_per_cm2": {"Al": 1.81, "Dy": 5.44}, "method": "Learned potentials made this structure. NEP89 quenched the two films, and PET-MAD relaxed them, and then, with every mass set to 25 u, melted the middle of the stack at 5000 K, held it at 3200 K for 4.5 ps, cooled it to 1400 K in 9 ps and then to 100 K, and relaxed it. r²SCAN in our DFT code at 500 eV (PAW, Γ point, dipole correction) then relaxed it for up to 12 steps, towards 0.12 eV/Å. Atoms tagged 0 stayed where the potentials put them, and those tagged 2 moved as one body. The undoped stacks' and crystalline oxides' values were calculated beforehand in our DFT code, with the same PAW files. A threshold shift is the vacuum step of a blank, which is the same stack with a layer of HfO₂, less this stack's. The learned potential is poor for open 4f shells, so it melted Y in place of Dy, and only the DFT relaxation tells the two apart. There Dy is trivalent, with its 4f electrons held in the core, so their levels are left out of the gap.", "check_against_measurements": "This method missed its check: for six elements, differences between mean shifts were 0.32 V off, where 0.25 was allowed and predicting no change gives 0.44. That supports a large change's direction, and not its size. The other quantities are unchecked. Measured with Al alone, in other stacks: +40 mV for each 10¹⁴/cm² (Suarez-Segovia et al., IEEE Electron Device Letters), and +0.12 V for 0.56 nm of its oxide (Zheng et al., IEEE Transactions on Electron Devices, 2022). Measured with Dy alone, in other stacks: about −0.25 V from a 1 nm cap, of which an unknown share reached the interface (Van Elshocht et al., Journal of Vacuum Science and Technology B 27, 209, 2009).", "limits": "There is no silicon channel, gate metal or fixed charge, and the layer was put at the interface by hand. The potentials have no explicit long-range electrostatics. PET-MAD's energies favour large dipoles more than r²SCAN's do, so it probably exaggerates differences between layers. The slab's free faces can set its gap. The melt's height is fixed by an assumed volume for each oxide, which the added thickness mostly repeats.", "note": "This is one small glass. Its step scatters from glass to glass by 0.6 to 1.2 V, depending on the layer, so only the mean of many is a prediction. A state's shares are as our DFT code divides it among the atoms, and another division would give other shares.", "caution": "Some of these results are doubtful; see the notes after them.", "zero_of_the_shifts": "The blank only adds HfO₂ to HfO₂, which should shift nothing, yet its vacuum step lies 0.26 ± 0.05 V from that of the stack with no layer, for an unknown cause. So the zero of these shifts is unsure by about that much, and those from the blank were mostly more negative than the measured ones.", "threshold_shift_of_all_cells_V": {"mean": -0.287, "standard_error": 0.082, "cells": 128, "mean_from_the_stack_with_no_layer": -0.023}, "r2SCAN": {"vacuum_step_hafnia_less_silica_eV": -1.047, "slab_gap_eV": 4.467, "highest_filled_state_shares": {"O": 0.96, "Si": 0.0, "Hf": 0.04, "Dy": 0.0, "Al": 0.0}, "lowest_empty_state_shares": {"O": 0.42, "Si": 0.0, "Hf": 0.57, "Dy": 0.01, "Al": 0.0}, "threshold_shift_V": -0.478, "largest_force_left_eV_per_angstrom": 0.108, "dopants": {"Al": {"effective_coordination_number": 4.23, "oxygen_bond_angstrom": 1.829, "share_of_its_oxygens_on_Si": 0.38, "share_of_its_oxygens_on_Hf": 0.75}, "Dy": {"effective_coordination_number": 5.29, "oxygen_bond_angstrom": 2.262, "share_of_its_oxygens_on_Si": 0.5, "share_of_its_oxygens_on_Hf": 0.5}}, "Si_O_Si_bridges": 41, "oxygens_on_one_Si": 14, "O_O_bonds": 0}, "structure_from_the_learned_potentials": {"cell_angstrom": [10.5, 10.5, 29.0], "elements": "O Si Si O O O Si O O O O Si O Si Si O Si Si O O O Si Si O O O O O O O O O Si O O O Si Si O O O Si O O O O Si O Si O Si O O O O Si O O Si Si O O Si Si O O Si O Si O O O Hf O O Hf O O Hf O O O Hf Hf Hf O O Hf O O Hf O O Hf O O O Hf O O O O O O Hf Hf O O O O O O O O O O O Hf Hf O O O O O O Hf Hf O O Hf O O Hf Hf Hf O O O O Hf O Hf Hf Hf O O O O Dy Al Dy O Al O Dy O O O O O Dy Dy Dy O", "tags": "11011110011110101111101110110111100101000000001100000110011111001001000012212211222112212211122211111112211121121222122111212212221122222111122111111111111111111111", "positions_angstrom": [[1.276, 2.412, 9.697], [1.685, 7.985, 9.389], [0.545, 3.571, 8.875], [0.255, 2.652, 12.187], [0.174, 4.74, 10.013], [7.611, 2.649, 12.236], [4.446, 2.644, 11.61], [4.433, 6.752, 5.288], [5.133, 9.379, 5.784], [8.421, 9.599, 10.808], [4.859, 5.505, 9.516], [10.069, 6.209, 10.542], [8.854, 0.573, 13.094], [8.955, 9.348, 6.924], [5.238, 9.341, 11.826], [5.259, 4.156, 5.344], [1.826, 4.967, 15.552], [8.067, 9.842, 12.398], [8.341, 8.45, 13.158], [5.005, 1.714, 10.365], [7.582, 5.339, 12.259], [8.358, 6.497, 8.178], [2.293, 9.583, 11.854], [5.408, 3.95, 12.015], [4.514, 1.959, 13.095], [4.256, 7.725, 7.725], [8.667, 6.407, 9.768], [10.401, 6.129, 12.113], [6.817, 6.023, 8.102], [3.814, 9.99, 12.274], [8.388, 2.872, 17.286], [6.423, 10.245, 12.601], [5.774, 0.551, 9.494], [9.848, 2.943, 7.9], [9.446, 10.3, 8.138], [1.782, 8.551, 12.999], [4.066, 5.213, 5.722], [0.592, 1.642, 11.017], [5.896, 3.523, 7.754], [5.955, 1.586, 5.829], [10.474, 4.151, 5.611], [6.244, 3.152, 6.208], [1.408, 8.662, 7.961], [2.59, 8.597, 5.721], [10.284, 9.016, 5.999], [8.441, 7.936, 7.498], [7.004, 4.024, 11.613], [9.742, 1.179, 10.315], [6.064, 0.06, 6.442], [7.864, 3.404, 6.022], [1.165, 8.214, 6.428], [2.559, 4.74, 5.274], [1.379, 4.453, 7.777], [7.339, 0.939, 9.388], [1.428, 0.407, 11.626], [1.242, 4.994, 6.226], [0.971, 6.608, 6.257], [2.513, 6.589, 9.316], [8.215, 2.001, 13.617], [8.75, 0.191, 9.602], [5.496, 9.63, 10.257], [7.032, 4.046, 9.982], [9.262, 3.897, 6.686], [3.867, 6.323, 8.515], [2.477, 8.951, 10.373], [5.434, 0.229, 7.942], [4.122, 8.143, 6.127], [0.289, 7.564, 10.022], [6.134, 4.733, 8.815], [9.126, 5.378, 7.328], [7.634, 10.082, 6.285], [3.843, 5.244, 7.321], [9.509, 9.709, 19.521], [5.676, 7.713, 21.909], [5.675, 10.436, 21.716], [6.51, 2.469, 16.691], [9.176, 7.712, 21.908], [7.428, 5.227, 23.67], [8.85, 4.516, 15.867], [2.943, 8.679, 16.714], [9.178, 10.436, 21.716], [0.425, 2.786, 23.72], [9.176, 3.934, 23.297], [9.035, 2.336, 19.148], [5.894, 0.004, 19.63], [3.925, 5.227, 23.671], [9.174, 2.462, 21.908], [2.013, 5.201, 19.615], [3.925, 8.035, 23.722], [7.426, 2.785, 23.726], [0.91, 8.066, 17.289], [0.389, 1.145, 20.069], [5.266, 3.387, 18.097], [9.177, 9.183, 23.299], [0.427, 8.035, 23.722], [0.427, 10.478, 23.673], [9.18, 0.524, 18.232], [2.293, 0.446, 19.5], [7.672, 3.907, 19.663], [4.649, 9.897, 14.847], [7.344, 6.41, 20.028], [3.061, 4.191, 16.385], [0.385, 6.369, 20.13], [0.425, 5.228, 23.671], [2.177, 3.933, 23.297], [9.16, 5.45, 19.513], [5.593, 6.199, 18.105], [7.409, 9.168, 19.483], [7.426, 10.476, 23.673], [4.034, 9.366, 19.126], [4.077, 1.166, 20.156], [9.178, 5.187, 21.713], [3.881, 6.194, 20.019], [2.177, 10.436, 21.716], [5.677, 5.187, 21.714], [5.677, 2.462, 21.91], [7.418, 1.307, 20.111], [5.677, 3.934, 23.297], [7.426, 6.598, 22.197], [8.663, 6.257, 14.876], [6.613, 4.106, 15.548], [8.561, 5.649, 17.61], [2.177, 2.461, 21.908], [9.568, 8.014, 18.373], [3.926, 2.786, 23.723], [3.926, 1.347, 22.199], [5.901, 4.878, 19.558], [7.427, 8.035, 23.724], [2.175, 5.187, 21.714], [2.176, 9.183, 23.298], [10.381, 3.88, 19.287], [2.696, 3.497, 19.07], [0.425, 6.597, 22.196], [5.677, 9.183, 23.299], [0.425, 1.347, 22.198], [2.176, 7.713, 21.906], [3.926, 10.477, 23.674], [9.05, 3.055, 14.458], [2.332, 4.51, 14.056], [4.336, 10.291, 16.793], [1.749, 6.622, 15.383], [7.425, 1.347, 22.199], [3.926, 6.598, 22.196], [4.034, 7.518, 18.248], [2.189, 6.537, 18.075], [0.016, 8.72, 15.749], [3.049, 3.313, 11.359], [1.132, 9.405, 18.853], [1.387, 4.346, 12.124], [5.344, 0.891, 14.191], [6.851, 6.722, 13.608], [6.98, 1.486, 14.648], [3.529, 2.951, 17.646], [5.499, 8.553, 17.149], [3.524, 7.919, 14.43], [5.94, 0.673, 17.723], [4.698, 1.866, 15.737], [2.97, 1.174, 17.678], [0.364, 4.531, 16.042], [4.842, 6.214, 14.516], [10.274, 7.577, 13.995], [4.556, 4.045, 14.516], [7.382, 7.582, 17.902], [5.281, 7.88, 12.446]]}, "structure_after_r2SCAN": {"cell_angstrom": [10.5, 10.5, 29.0], "elements": "O Si Si O O O Si O O O O Si O Si Si O Si Si O O O Si Si O O O O O O O O O Si O O O Si Si O O O Si O O O O Si O Si O Si O O O O Si O O Si Si O O Si Si O O Si O Si O O O Hf O O Hf O O Hf O O O Hf Hf Hf O O Hf O O Hf O O Hf O O O Hf O O O O O O Hf Hf O O O O O O O O O O O Hf Hf O O O O O O Hf Hf O O Hf O O Hf Hf Hf O O O O Hf O Hf Hf Hf O O O O Dy Al Dy O Al O Dy O O O O O Dy Dy Dy O", "tags": "11011110011110101111101110110111100101000000001100000110011111001001000012212211222112212211122211111112211121121222122111212212221122222111122111111111111111111111", "positions_angstrom": [[1.354, 2.41, 9.623], [1.731, 7.981, 9.376], [0.545, 3.571, 8.875], [0.48, 2.609, 12.157], [0.198, 4.73, 10.025], [7.808, 2.751, 12.11], [4.554, 2.695, 11.552], [4.433, 6.752, 5.288], [5.133, 9.379, 5.784], [8.533, 9.643, 10.759], [4.865, 5.51, 9.519], [10.127, 6.222, 10.557], [9.084, 0.656, 12.962], [8.955, 9.348, 6.924], [5.413, 9.424, 11.811], [5.259, 4.156, 5.344], [2.244, 5.023, 15.364], [8.239, 9.928, 12.343], [8.554, 8.577, 13.154], [5.098, 1.737, 10.328], [7.669, 5.421, 12.256], [8.358, 6.497, 8.178], [2.459, 9.579, 11.741], [5.531, 3.996, 11.964], [4.664, 2.019, 13.033], [4.256, 7.725, 7.725], [8.741, 6.437, 9.754], [10.488, 6.118, 12.124], [6.817, 6.023, 8.102], [3.955, 10.047, 12.187], [8.899, 2.888, 17.039], [6.606, 10.368, 12.53], [5.849, 0.572, 9.466], [9.848, 2.943, 7.9], [9.446, 10.3, 8.138], [1.991, 8.535, 12.885], [4.066, 5.213, 5.722], [0.707, 1.628, 10.943], [5.896, 3.523, 7.754], [5.955, 1.586, 5.829], [10.474, 4.151, 5.611], [6.244, 3.152, 6.208], [1.408, 8.662, 7.961], [2.59, 8.597, 5.721], [10.284, 9.016, 5.999], [8.441, 7.936, 7.498], [7.12, 4.114, 11.564], [9.795, 1.268, 10.279], [6.064, 0.06, 6.442], [7.864, 3.404, 6.022], [1.165, 8.214, 6.428], [2.559, 4.74, 5.274], [1.379, 4.453, 7.777], [7.399, 0.994, 9.337], [1.499, 0.329, 11.467], [1.242, 4.994, 6.226], [0.971, 6.608, 6.257], [2.494, 6.55, 9.286], [8.493, 2.109, 13.446], [8.81, 0.261, 9.576], [5.653, 9.643, 10.233], [7.112, 4.108, 9.941], [9.262, 3.897, 6.686], [3.867, 6.323, 8.515], [2.661, 8.914, 10.278], [5.434, 0.229, 7.942], [4.122, 8.143, 6.127], [0.365, 7.601, 10.101], [6.134, 4.733, 8.815], [9.126, 5.378, 7.328], [7.634, 10.082, 6.285], [3.843, 5.244, 7.321], [10.137, 9.715, 19.288], [6.372, 7.661, 21.674], [6.371, 10.384, 21.481], [7.004, 2.534, 16.511], [9.872, 7.66, 21.673], [8.124, 5.174, 23.436], [9.246, 4.588, 15.674], [3.511, 8.624, 16.524], [9.874, 10.384, 21.481], [1.121, 2.734, 23.486], [9.872, 3.881, 23.062], [9.677, 2.352, 18.866], [6.567, 0.006, 19.391], [4.621, 5.175, 23.436], [9.87, 2.41, 21.673], [2.684, 5.108, 19.37], [4.621, 7.983, 23.488], [8.122, 2.733, 23.491], [1.506, 8.019, 17.118], [1.041, 1.141, 19.847], [5.815, 3.422, 17.917], [9.873, 9.13, 23.064], [1.123, 7.983, 23.487], [1.123, 10.425, 23.438], [9.854, 0.526, 17.976], [2.905, 0.438, 19.297], [8.333, 3.883, 19.449], [4.979, 10.022, 14.698], [8.02, 6.398, 19.811], [3.453, 4.21, 16.175], [1.096, 6.316, 19.906], [1.121, 5.175, 23.436], [2.873, 3.88, 23.062], [9.832, 5.468, 19.308], [6.309, 6.192, 17.859], [8.048, 9.156, 19.162], [8.122, 10.423, 23.438], [4.748, 9.295, 18.824], [4.748, 1.097, 19.919], [9.874, 5.134, 21.478], [4.594, 6.098, 19.758], [2.873, 10.383, 21.481], [6.373, 5.135, 21.48], [6.373, 2.41, 21.675], [8.116, 1.258, 19.871], [6.373, 3.881, 23.063], [8.122, 6.546, 21.962], [8.954, 6.462, 14.893], [7.071, 4.219, 15.385], [9.156, 5.618, 17.435], [2.873, 2.409, 21.673], [10.215, 7.928, 18.237], [4.622, 2.734, 23.488], [4.622, 1.294, 21.964], [6.57, 4.886, 19.337], [8.123, 7.982, 23.49], [2.871, 5.134, 21.479], [2.872, 9.13, 23.063], [11.024, 3.877, 18.988], [3.272, 3.38, 18.79], [1.121, 6.545, 21.961], [6.373, 9.131, 23.064], [1.121, 1.295, 21.963], [2.872, 7.661, 21.671], [4.622, 10.424, 23.439], [9.377, 3.14, 14.244], [2.757, 4.683, 13.842], [4.897, 10.207, 16.669], [2.128, 6.678, 15.309], [8.121, 1.295, 21.964], [4.622, 6.546, 21.962], [4.706, 7.431, 17.971], [2.855, 6.478, 17.872], [0.538, 8.775, 15.656], [3.164, 3.339, 11.234], [1.755, 9.387, 18.661], [1.535, 4.363, 12.101], [5.618, 1.025, 14.074], [7.11, 6.84, 13.672], [7.259, 1.61, 14.486], [4.092, 2.871, 17.315], [6.115, 8.49, 16.788], [3.826, 7.99, 14.302], [6.527, 0.682, 17.469], [5.073, 2.096, 15.672], [3.526, 1.08, 17.469], [0.764, 4.539, 15.717], [5.149, 6.311, 14.536], [10.536, 7.722, 13.907], [4.942, 4.146, 14.402], [8.055, 7.575, 17.576], [5.493, 7.993, 12.491]]}, "notes_on_the_results": {"known_limit": "Where our DFT code holds a lanthanide's 4f shell in the core, it uses pslibrary's PAW files with an added f projector. That projector was set by agreement with VASP, so a repeat in VASP isn't wholly independent. "}, "run_times": ["melt and quench of 2 cells with the learned potential PET-MAD, 64 runs (164 atoms): 2,226 to 5,604 s each on 4 vCPUs (AMD EPYC, Intel Xeon).", "r²SCAN relaxation in our DFT code, 128 runs (164 atoms): 126 to 999 s each on 16 vCPUs (AMD EPYC, Intel Xeon).", "HSE06 single point in our DFT code, 4 runs (164 atoms): 630 to 1,630 s each on 16 vCPUs (AMD EPYC, Intel Xeon)."]}